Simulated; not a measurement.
{"series": "Core levels after adsorption of the compounds SiX4 on fluorinated monoclinic HfO₂(-111), with 18.3 F per nm²", "what_changes": "the ligands", "about": "These values are gathered from the members' own records, and the series may have further members that aren't given here. A pair of members is compared in the methods that have both. The methods disagree on it if two put it in opposite orders, each by more than any stated margin, and it's otherwise too close to tell if one is within that margin. Signs are counted likewise. A percentage is null where the mean size is within the margin. Agreement between methods doesn't show that they're right.", "quantities": [{"quantity": "Si 2p3/2 binding energy from the clean face's vacuum level, in eV", "methods_and_checks": ["Plane-wave PAW DFT in VASP 6.6.1, as the difference of total energies with and without a core hole, corrected on a surface for the hole's periodic images. Each functional takes the same structure, which r²SCAN+rVV10 in our DFT code relaxed, mostly from a learned potential's proposal. Each element's binding energies are tied to one measured line, so the functionals' agreement on their size shows little, and it's their changes between members that test them. The runs have a frozen core, and on our test molecules r²SCAN's 2p shifts of Al, Si, P and S were on average 6 to 7% larger than all-electron PySCF's, by up to 0.6 eV, and some metals' were off by as large a share or more. A small shift whose initial- and final-state parts nearly cancel can be off by a larger one. A member with unlike atoms of an element gives the sort that its note names. Unless the quantity names an element, that atom can be of another element from one member to the next, as the one that binds comes first. Outside metals each face has its own zero, its vacuum level, so a change of binding energy between faces includes that of their potentials, and spectra wouldn't show it as it stands. Members can differ in their site and coverage, and their own records have the known errors."], "members": [{"member": "SiF4", "note": "2p3/2 of Si in SiF4, bonded to 4 F; its sort is unchecked against measurements", "r²SCAN": 111.59, "HSE06": 111.72, "PBEsol": 111.22}, {"member": "Si(OEt)4", "note": "2p3/2 of Si in Si(OEt)4, bonded to 4 O; its sort is unchecked against measurements", "r²SCAN": 109.71, "HSE06": 109.83, "PBEsol": 109.47}], "agreement": {"margin": 0.1, "all methods": {"on_each_member's_sign": {"agree": 2, "disagree": 0}, "on_each_pair's_order": {"agree": 1, "disagree": 0}}, "HSE06 against r²SCAN": {"on_each_member's_sign": {"agree": 2, "disagree": 0}, "on_each_pair's_order": {"agree": 1, "disagree": 0}, "mean_difference": 0.125, "mean_absolute_difference_as_percent_of_the_mean_size": 0.1, "mean_absolute_difference_in_changes_between_members_as_percent_of_their_mean_size": 0.5}, "PBEsol against r²SCAN": {"on_each_member's_sign": {"agree": 2, "disagree": 0}, "on_each_pair's_order": {"agree": 1, "disagree": 0}, "mean_difference": -0.305, "mean_absolute_difference_as_percent_of_the_mean_size": 0.3, "mean_absolute_difference_in_changes_between_members_as_percent_of_their_mean_size": 6.9}}}, {"quantity": "shift of the named atom's line from the free molecule's, in eV", "methods_and_checks": ["Plane-wave PAW DFT in VASP 6.6.1, as the difference of total energies with and without a core hole, corrected on a surface for the hole's periodic images. Each functional takes the same structure, which r²SCAN+rVV10 in our DFT code relaxed, mostly from a learned potential's proposal. Each element's binding energies are tied to one measured line, so the functionals' agreement on their size shows little, and it's their changes between members that test them. The runs have a frozen core, and on our test molecules r²SCAN's 2p shifts of Al, Si, P and S were on average 6 to 7% larger than all-electron PySCF's, by up to 0.6 eV, and some metals' were off by as large a share or more. A small shift whose initial- and final-state parts nearly cancel can be off by a larger one. A member with unlike atoms of an element gives the sort that its note names. Unless the quantity names an element, that atom can be of another element from one member to the next, as the one that binds comes first. Outside metals each face has its own zero, its vacuum level, so a change of binding energy between faces includes that of their potentials, and spectra wouldn't show it as it stands. Members can differ in their site and coverage, and their own records have the known errors."], "members": [{"member": "SiF4", "note": "2p3/2 of Si in SiF4, bonded to 4 F; counted from free SiF4's Si bonded to 4 F; its sort is unchecked against measurements", "r²SCAN": -0.28, "HSE06": -0.25, "PBEsol": -0.37}, {"member": "Si(OEt)4", "note": "2p3/2 of Si in Si(OEt)4, bonded to 4 O; counted from free Si(OEt)4's Si bonded to 4 O; its sort is unchecked against measurements", "r²SCAN": 2.21, "HSE06": 2.28, "PBEsol": 2.11}], "agreement": {"margin": 0.1, "all methods": {"on_each_member's_sign": {"agree": 2, "disagree": 0}, "on_each_pair's_order": {"agree": 1, "disagree": 0}}, "HSE06 against r²SCAN": {"on_each_member's_sign": {"agree": 2, "disagree": 0}, "on_each_pair's_order": {"agree": 1, "disagree": 0}, "mean_difference": 0.05, "mean_absolute_difference_as_percent_of_the_mean_size": 4.0, "mean_absolute_difference_in_changes_between_members_as_percent_of_their_mean_size": 1.6}, "PBEsol against r²SCAN": {"on_each_member's_sign": {"agree": 2, "disagree": 0}, "on_each_pair's_order": {"agree": 1, "disagree": 0}, "mean_difference": -0.095, "mean_absolute_difference_as_percent_of_the_mean_size": 7.6, "mean_absolute_difference_in_changes_between_members_as_percent_of_their_mean_size": 0.4}}}, {"quantity": "shift from the substrate's own line, of a surface atom that the species has changed, in eV", "methods_and_checks": ["Plane-wave PAW DFT in VASP 6.6.1, as the difference of total energies with and without a core hole, corrected on a surface for the hole's periodic images. Each functional takes the same structure, which r²SCAN+rVV10 in our DFT code relaxed, mostly from a learned potential's proposal. Each element's binding energies are tied to one measured line, so the functionals' agreement on their size shows little, and it's their changes between members that test them. The runs have a frozen core, and on our test molecules r²SCAN's 2p shifts of Al, Si, P and S were on average 6 to 7% larger than all-electron PySCF's, by up to 0.6 eV, and some metals' were off by as large a share or more. A small shift whose initial- and final-state parts nearly cancel can be off by a larger one. A member with unlike atoms of an element gives the sort that its note names. Unless the quantity names an element, that atom can be of another element from one member to the next, as the one that binds comes first. Outside metals each face has its own zero, its vacuum level, so a change of binding energy between faces includes that of their potentials, and spectra wouldn't show it as it stands. Members can differ in their site and coverage, and their own records have the known errors."], "members": [{"member": "SiF4", "note": "4f7/2 of surface Hf bonded to 3 O and 4 F, and to F of the species; its sort is unchecked against measurements", "r²SCAN": 1.1, "HSE06": 1.15, "PBEsol": 1.05}, {"member": "Si(OEt)4", "note": "4f7/2 of surface Hf bonded to 4 F and O, and to 2 O of the species; its sort is unchecked against measurements", "r²SCAN": 0.85, "HSE06": 0.88, "PBEsol": 0.83}], "agreement": {"margin": 0.1, "all methods": {"on_each_member's_sign": {"agree": 2, "disagree": 0}, "on_each_pair's_order": {"agree": 1, "disagree": 0}}, "HSE06 against r²SCAN": {"on_each_member's_sign": {"agree": 2, "disagree": 0}, "on_each_pair's_order": {"agree": 1, "disagree": 0}, "mean_difference": 0.04, "mean_absolute_difference_as_percent_of_the_mean_size": 4.1, "mean_absolute_difference_in_changes_between_members_as_percent_of_their_mean_size": 8.0}, "PBEsol against r²SCAN": {"on_each_member's_sign": {"agree": 2, "disagree": 0}, "on_each_pair's_order": {"agree": 1, "disagree": 0}, "mean_difference": -0.035, "mean_absolute_difference_as_percent_of_the_mean_size": 3.6, "mean_absolute_difference_in_changes_between_members_as_percent_of_their_mean_size": 12.0}}}]}